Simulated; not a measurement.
{"formula": "AgSnO(AsO4)", "space_group": "C2/c", "property": "point defect", "of": {"defect": "As on Sn's site"}, "method": {"name": "DD-RSH-CAM supercell at one k-point, with the atoms held where r²SCAN left them after a search in PBEsol, and corrected for its size", "program": "VASP 6.6.1, with our DFT code for the band gap and the permittivities, and pydefect 0.10.1 for the correction"}, "notes": ["Charges from +1 to −1 were calculated, in a supercell of 80 atoms whose images lie 10.4 Å apart. There, at one mean-value k-point, away from Γ, VASP relaxed eleven defect structures with PBEsol, and then, with r²SCAN, the best at each charge that the defect held. A relaxation stops, often at its first step in the second functional, once it is predicted to gain under 4 meV more in the first or 8 meV in the second, and that gain is counted. One that runs out of steps may have up to 50 meV left. The size correction (after Kumagai and Oba) uses a static permittivity of 9.2 to 11.6 by axis.", "Only the nearest neighbours are listed, so longer bonds may be left out.", "In our tests on nine oxides of Zn, Cd or main-group metals, DD-RSH-CAM's gap was always wider than the measured one, by 0.7 eV on average. So this gap may be too wide, and levels may lie nearer one edge or both than is given.", "The remaining notes are on the crystal's structure and ground state.", "r²SCAN puts Cu's and Ag's filled d levels too high, so such a compound's gap is typically 0.8 to 1.5 eV too narrow, and can close."], "caution": "Some of these results are doubtful; see the notes after them.", "values": {"host_band_gap_eV": 3.97, "stable_charges": [1, -1], "transition_levels": [{"charges": "+1/-1", "above_valence_band_eV": 3.36, "below_conduction_band_eV": 0.61}]}, "structure": {"cell": {"a": 6.998, "b": 9.05, "c": 7.32, "beta": 114.95}, "sites": [["Ag", "4e", 0, 0.3321, 0.25], ["Sn", "4a", 0, 0, 0], ["As", "4e", 0, 0.6819, 0.25], ["O", "4e", 0, 0.0788, 0.25], ["O", "8f", 0.1032, 0.2114, 0.6235], ["O", "8f", 0.1838, 0.4315, 0.9159]], "relaxed_in": "r²SCAN", "starting_structure": "a calculated one from the Alexandria database"}, "ground_state": {"method": "r²SCAN", "program": "our DFT code", "energy_above_hull_meV_per_atom": 2, "magnetic_order": "none"}, "notes_on_the_results": {"notes": ["VASP then ran DD-RSH-CAM on three of the defect's structures and on the perfect cell, with the atoms held. Those are the states that were stable in r²SCAN or might become so, and the hybrid hasn't tested any other charge. The valence-band top is the perfect cell's highest level, moved by r²SCAN's step from its k-point to the true top, and the gap of 4.0 eV is DD-RSH-CAM's by our DFT code. These values leave out spin–orbit coupling, which narrows the ground state's gap by 0.05 eV. DD-RSH-CAM's share of exact exchange falls from 100% at short range to 26% at long range, which is the inverse of the crystal's electronic permittivity, and is half way between at 0.3 Å.", "As the Fermi level rises through the gap, the defect's charge goes from +1 to −1. (+1/−1) lies 3.36 eV above the valence-band top and 0.61 eV below the conduction-band bottom. It takes more than one electron at once (negative U), and there the charge 0 lies 0.14 eV higher.", "Counting from the valence-band top, the study from r²SCAN's energies, in HSE06's gap of 2.3 eV, has (+1/−1) at 1.91 eV. That puts (+1/−1) 0.39 eV below HSE06's conduction-band bottom.", "At a charge of +1, it has 6 O at 1.76 to 1.95 Å, where Sn had 6 O at 1.96 to 2.12 Å. At a charge of −1, it has 6 O at 1.95 to 2.23 Å, where Sn had 6 O at 1.96 to 2.12 Å.", "At a charge of +1, DD-RSH-CAM leaves a force of 0.9 eV/Å, net of any in the perfect cell, on an atom, so that state might gain up to some tenths of an eV by relaxing.", "Not every starting structure settled in the search for a distortion that traps an electron at a charge of +1, so a lower state at a charge of 0 may have been missed."], "on_the_method": {"known_error": "This sort of defect wasn't checked systematically, but donors' levels deeper than 0.1 eV were 0.4 eV from measured ones on average, and anion vacancies' 0.2 eV."}}, "run_times": {"this_property": ["Our DFT code, r²SCAN DFPT permittivity and Born charges with their ground state (16 atoms, 120 k-points, further k-points of its own for the field's response): 76 s on 16 vCPUs (AMD EPYC).", "Our DFT code, RPA@r²SCAN dielectric matrix at one q-point with its ground state (16 atoms, 3 k-points, 877 empty bands, 150 eV screening cutoff): 27 s on 16 vCPUs (Intel Xeon).", "Our DFT code, DD-RSH-CAM single point (16 atoms, 84 k-points): 3.6 min on 16 vCPUs (Intel Xeon).", "Our DFT code, DD-RSH-CAM's screened stand-in single point with band energies (16 atoms, 84 k-points, bands at 2 k-points): 3.0 min on 16 vCPUs (Intel Xeon).", "Our DFT code, r²SCAN single point (16 atoms, 45 k-points): 6 s on 4 vCPUs (AMD EPYC).", "Our DFT code, HSE06 single point with band energies (16 atoms, 84 k-points, bands at 2 k-points): 1.9 min on 16 vCPUs (AMD EPYC).", "Our DFT code, r²SCAN single point with band energies (16 atoms, 100 k-points, bands at 4 k-points): 13 s on 4 vCPUs (AMD EPYC).", "Our DFT code, r²SCAN DFPT Γ-point phonons, permittivity and Born charges with their ground state (16 atoms, 120 k-points, further k-points of its own for the field's response): 1.8 min on 16 vCPUs (AMD EPYC).", "pydefect, finite-size charge corrections, 12 runs: 2 to 3 s each on 4 vCPUs (AMD EPYC), summing to 27 s.", "Its runs, timed or not, include those on the perfect crystal, and the semilocal search for the defect's structures."]}}